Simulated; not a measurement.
{"formula": "C18H22N2O10", "space_group": "P-1", "property": "refractive index and optical absorption", "method": {"name": "r²SCAN+rVV10 by independent particles, moved to HSE06's gap, without excitons, local fields, phonons or spin–orbit coupling", "program": "dft", "known_error": "In our tests on three crystals of molecules or rare-gas atoms the refractive index was 6 to 9% too high, partly because their relaxed cells are denser than the measured ones."}, "notes": ["Local fields, which are strong in a molecule or a molecular ion, would lower the index most along its bonds, and can halve the birefringence, though they hardly changed a carbonate's.", "The onsets rest on HSE06's gap, which is too narrow in such crystals, and leave out excitons, which lower a real edge and so take back much of that error, or reverse it. In our two tests, that gap lay 0.3 and 0.4 eV above the measured edge of absorption.", "Coordinates of k are in the reciprocal axes of the conventional cell.", "The remaining notes are on the crystal's structure and ground state.", "In a crystal of molecules, the gap in r²SCAN+rVV10 was typically 35 to 45% narrower than by G₀W₀ in our tests."], "caution": "Some of these results are doubtful; see the notes after them.", "values": {"refractive_index_at_long_wavelengths": 1.78, "electronic_permittivity": 3.16, "refractive_index_at_589_nm": 1.84, "refractive_index_at_589_nm_by_polarisation": {"at 44° from b": 1.52, "at 47° from b": 1.86, "at 32° from a": 2.09}, "birefringence_at_long_wavelengths": 0.487, "birefringence_at_589_nm": 0.566, "abbe_number": 15, "onset_of_direct_absorption_at_1_per_μm_eV": 3.24, "onset_above_band_gap_eV": 0.05, "onset_of_direct_absorption_at_10_per_μm_eV": 3.45, "direct_absorption_at_589_nm_per_μm": 0, "efficiency_of_an_ideal_solar_cell_0.5_μm_thick_by_direct_absorption_percent": 2.3}, "structure": {"cell": {"a": 6.813, "b": 6.881, "c": 10.325, "alpha": 95.68, "beta": 110.79, "gamma": 97.25}, "sites": [["C", "2i", 0.0051, 0.0512, 0.2125], ["C", "2i", 0.0183, 0.4711, 0.9424], ["C", "2i", 0.0357, 0.2744, 0.4604], ["C", "2i", 0.1402, 0.8755, 0.6113], ["C", "2i", 0.1543, 0.9887, 0.7355], ["C", "2i", 0.1784, 0.2053, 0.2805], ["C", "2i", 0.1907, 0.3161, 0.4054], ["C", "2i", 0.2094, 0.5619, 0.9196], ["C", "2i", 0.3421, 0.2566, 0.222], ["H", "2i", -0.0106, 0.9646, 0.1147], ["H", "2i", 0.0475, 0.3556, 0.5589], ["H", "2i", 0.0914, 0.6457, 0.1387], ["H", "2i", 0.2889, 0.1069, 0.7902], ["H", "2i", 0.3252, 0.4342, 0.4608], ["H", "2i", 0.3072, 0.9781, 0.1147], ["H", "2i", 0.3296, 0.8097, 0.3972], ["H", "2i", 0.3582, 0.5256, 0.7904], ["H", "2i", 0.4032, 0.0258, 0.6093], ["H", "2i", 0.413, 0.6633, 0.3099], ["H", "2i", 0.4715, 0.1669, 0.0825], ["O", "2i", 0.2241, 0.4689, 0.8069], ["O", "2i", 0.2916, 0.906, 0.557], ["O", "2i", 0.3381, 0.7058, 0.9965], ["O", "2i", 0.3914, 0.8005, 0.3254], ["O", "2i", 0.4574, 0.4263, 0.2586], ["N", "2i", 0.3633, 0.1247, 0.1263]], "relaxed_in": "r²SCAN+rVV10", "starting_structure": "a measured one from the Crystallography Open Database"}, "ground_state": {"method": "r²SCAN+rVV10", "program": "dft", "energy_above_hull_meV_per_atom": 150, "magnetic_order": "none"}, "notes_on_the_results": {"notes": ["Every transition is moved up by 0.81 eV, which makes the least direct gap 3.24 eV, as in HSE06. The band gap in HSE06 is 3.19 eV, and without phonons nothing is absorbed between the two.", "The transition across r²SCAN+rVV10's least direct gap, at a point near k = (0, 0.23, 0.19), is weak: its Kane energy 2|p|²/m is 0.19 eV, as a mean over polarisations. The first transition at that point whose mean Kane energy is 1 eV or more lies 1.00 eV higher.", "Some polarisation reaches 1 per μm at 3.24 eV, but from 3.83 to 4.03 eV none does, and only at 4.57 eV do they all. The first polarisation lies at 30° from c and the last at 10° from b, 60° apart. In between, the strongest absorption falls back to 0.00 per μm, at 3.92 eV.", "Up to 10 eV, the mean ε₂, smoothed by 0.1 eV, has 6 peaks, of which the lowest in energy and the most prominent are 0.79 at 3.4 eV, 3.2 at 4.7 eV, 3.5 at 5.2 eV and 3.4 at 5.9 eV.", "Sunlight (AM1.5G) offers 1.1 mA/cm² above the band gap of 3.19 eV, of which a film 500 nm thick on a mirror, with no reflection at its front, absorbs 0.9. With only the radiative loss of a perfect absorber with that gap, a film's efficiency would be 2.3%.", "A weaker band lies below the main absorption, and the onset at 1 per μm may be either's.", "The remaining notes are on the crystal's structure and ground state.", "Its volume ends 10% smaller than in the measured structure from which it began. The calculation leaves out thermal and zero-point expansion."]}, "run_times": {"this_property": ["HSE06 single point with band energies (52 atoms, 24 k-points, bands at 5 k-points): 23 s on 32 vCPUs (Intel Xeon).", "r²SCAN+rVV10 single point with independent-particle optics (52 atoms, 48 k-points, 197 bands, k·p interpolation between the k-points): 1.7 min on 16 vCPUs (Intel Xeon).", "r²SCAN+rVV10 single point with independent-particle optics (52 atoms, 48 k-points, 1 k-point for the optics, 66 empty bands): 54 s on 16 vCPUs (Intel Xeon).", "Together these used 54 vCPU-minutes."]}}